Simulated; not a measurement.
{"material": "amorphous Si₀.₆Zr₀.₄O₂ on InAlAs₂", "family": "amorphous insulators on silicon, germanium and other cubic channels", "design": {"channel": "InAlAs2", "host": "Si", "guest": "Zr", "share": 0.4, "nitrogen": 0}, "what": "one cell of amorphous Si₀.₆Zr₀.₄O₂", "formula": "Zr14O70Si21", "method": "Quenched from the melt with the learned potential PET-MAD, which also gave the vibrations, and relaxed with its cell in r²SCAN (our DFT code). The gap with vibrations is from one snapshot, so its difference from the gap at rest is noisy. A gap is at Γ. It passes over one filled level for every 20 anions, and up to as many empty ones that are spread over fewer than ten atoms. The optical permittivity is from r²SCAN in VASP.", "check_against_measurements": {"summary": "This method failed its check, against internal photoemission from one group on 12 channels and photoemission from seven groups on silicon. Between channels, a change in the insulator's conduction edge over the channel's valence edge was 0.68 eV off (root mean square), where 0.5 was allowed and predicting no change gives 0.70. A change of insulator was 0.69 eV off for electrons, against 0.64, and 0.87 for holes, against 0.92. Without silica, both were about twice as far off as predicting no change. Against internal photoemission, the conduction edges of insulators other than silica lay 0.5 eV too low on silicon, on average, and 0.5 eV too high on germanium. Barriers for holes were 0.7 eV too high on average, and Al₂O₃'s and HfO₂'s on silicon 0.9 to 2.3 eV too high. Nine of the alloy channels weren't compared, SiGe among them. The channel's gap, which the barrier for electrons subtracts, is unchecked, as are the density, the permittivity and the bonds.", "properties": {}}, "caveats": ["By our own rule, a cell is partly crystallised if its cations' strongest Bragg peak is over half a perfect crystal's. Glassy ones have 0.15 to 0.4 of it, and some lie between.", "The hybrid's gaps of these glasses can miss those of real films by about 2 eV either way. Silica's is 9.9 eV against a measured 8.9 (Afanas'ev and Stesmans, 2000)."], "quench_ps": 13.8, "partly_crystallised": false, "density_g_cm3": 3.279, "optical_permittivity_zz": 2.868, "gap_ev": {"r2scan": 5.358, "hse06": 6.553, "dielectric_dependent_pbe0": 8.361, "dielectric_dependent_pbe0_with_vibrations": 7.849}, "cations": {"Si": {"anions_around": 4.0, "median_bond_angstrom": 1.624}, "Zr": {"anions_around": 5.714, "median_bond_angstrom": 2.103}}, "largest_force_left_ev_angstrom": 0.047, "structure_from_learned_potential": {"lattice_angstrom": [[11.546, 0.0, 0.0], [0.0, 11.546, 0.0], [0.0, 0.0, 11.546]], "sites_fractional": [["O", 0.8169, 0.7357, 0.2036], ["Si", 0.9299, 0.2612, 0.1387], ["Zr", 0.7563, 0.8278, 0.3618], ["O", 0.6382, 0.5847, 0.8204], ["Si", 0.1247, 0.5242, 0.5527], ["Si", 0.4945, 0.8069, 0.7449], ["O", 0.9448, 0.7914, 0.3687], ["O", 0.6926, 0.5392, 0.1912], ["O", 0.0408, 0.5871, 0.2308], ["O", 0.3714, 0.8009, 0.3677], ["O", 0.1615, 0.0241, 0.6242], ["O", 0.1776, 0.8751, 0.9343], ["O", 0.7864, 0.8829, 0.9689], ["Zr", 0.1889, 0.1764, 0.5477], ["O", 0.0587, 0.2627, 0.7793], ["Zr", 0.1385, 0.2298, 0.9286], ["Si", 0.2607, 0.6938, 0.6896], ["Zr", 0.9585, 0.5895, 0.9021], ["Si", 0.5118, 0.4849, 0.449], ["Si", 0.2605, 0.8762, 0.3218], ["O", 0.7744, 0.2531, 0.7445], ["O", 0.3014, 0.2106, 0.1658], ["O", 0.0512, 0.6338, 0.5047], ["O", 0.6002, 0.7572, 0.3614], ["O", 0.7435, 0.9751, 0.2762], ["Si", 0.472, 0.7132, 0.3229], ["Zr", 0.3636, 0.3518, 0.0884], ["O", 0.7719, 0.4561, 0.6393], ["O", 0.1773, 0.7961, 0.2436], ["Zr", 0.5572, 0.23, 0.4326], ["O", 0.8754, 0.0744, 0.6185], ["O", 0.8849, 0.1345, 0.1784], ["O", 0.8055, 0.2678, 0.5167], ["O", 0.6237, 0.7709, 0.6982], ["O", 0.5807, 0.5587, 0.5457], ["Zr", 0.0164, 0.7566, 0.1986], ["O", 0.9839, 0.2656, 0.008], ["Si", 0.5716, 0.4736, 0.8777], ["Zr", 0.472, 0.6848, 0.0193], ["O", 0.028, 0.2222, 0.5281], ["O", 0.2397, 0.5748, 0.6184], ["O", 0.699, 0.2037, 0.3045], ["O", 0.6011, 0.4008, 0.371], ["Zr", 0.8059, 0.2867, 0.9074], ["Si", 0.9033, 0.1664, 0.5162], ["O", 0.7839, 0.9334, 0.7639], ["O", 0.5286, 0.3261, 0.132], ["O", 0.2857, 0.3085, 0.9433], ["O", 0.4646, 0.7112, 0.1832], ["Si", 0.0312, 0.3996, 0.7717], ["O", 0.486, 0.5142, 0.9866], ["O", 0.1808, 0.9187, 0.4297], ["O", 0.4518, 0.1316, 0.5525], ["O", 0.887, 0.0998, 0.3954], ["O", 0.1575, 0.4462, 0.4429], ["Si", 0.1854, 0.7364, 0.9351], ["O", 0.6443, 0.0536, 0.6312], ["Si", 0.7412, 0.3213, 0.6299], ["Zr", 0.4353, 0.3001, 0.6764], ["O", 0.808, 0.3274, 0.1071], ["O", 0.3064, 0.6955, 0.9866], ["O", 0.0171, 0.9013, 0.0994], ["Si", 0.8, 0.1021, 0.286], ["O", 0.0984, 0.4767, 0.8678], ["O", 0.0433, 0.4542, 0.644], ["O", 0.4555, 0.1606, 0.3201], ["O", 0.0146, 0.3238, 0.2279], ["O", 0.6066, 0.2968, 0.5993], ["O", 0.3052, 0.9937, 0.2571], ["O", 0.4839, 0.4211, 0.7832], ["Si", 0.1449, 0.9001, 0.564], ["Zr", 0.1244, 0.451, 0.2727], ["Si", 0.8386, 0.9866, 0.8901], ["O", 0.5229, 0.8056, 0.8857], ["O", 0.8304, 0.6896, 0.5308], ["O", 0.4347, 0.3745, 0.4953], ["O", 0.1437, 0.0792, 0.0007], ["O", 0.4595, 0.9329, 0.6943], ["O", 0.266, 0.4562, 0.1784], ["O", 0.8476, 0.678, 0.7965], ["O", 0.856, 0.587, 0.0351], ["O", 0.6628, 0.3795, 0.927], ["O", 0.1735, 0.6923, 0.8008], ["Si", 0.508, 0.063, 0.6654], ["Si", 0.7677, 0.9858, 0.6306], ["Si", 0.9599, 0.7389, 0.5006], ["Zr", 0.711, 0.7654, 0.8695], ["O", 0.9014, 0.4249, 0.8315], ["O", 0.3962, 0.7088, 0.7256], ["O", 0.0704, 0.6879, 0.0029], ["O", 0.2678, 0.28, 0.6556], ["O", 0.6605, 0.6975, 0.0316], ["O", 0.7623, 0.9035, 0.5189], ["Si", 0.0761, 0.9573, 0.9865], ["Si", 0.3225, 0.1323, 0.2804], ["O", 0.796, 0.1134, 0.9253], ["O", 0.2343, 0.806, 0.6139], ["Si", 0.7563, 0.6404, 0.1203], ["O", 0.9783, 0.9794, 0.8858], ["Zr", 0.7117, 0.6122, 0.6411], ["Zr", 0.6674, 0.3703, 0.205], ["O", 0.4476, 0.5802, 0.3683], ["O", 0.4789, 0.1546, 0.7662], ["O", 0.2396, 0.1745, 0.3849], ["O", 0.0145, 0.8448, 0.5769]]}, "structure_after_r2scan": {"lattice_angstrom": [[11.378, -0.159, 0.469], [-0.159, 11.527, 0.14], [0.469, 0.14, 11.556]], "sites_fractional": [["O", 0.8186, 0.7311, 0.2016], ["Si", 0.9311, 0.267, 0.1126], ["Zr", 0.7533, 0.8234, 0.3585], ["O", 0.652, 0.5759, 0.8134], ["Si", 0.1293, 0.5466, 0.5355], ["Si", 0.5021, 0.8009, 0.7523], ["O", 0.9446, 0.8057, 0.3628], ["O", 0.6921, 0.5315, 0.2022], ["O", 0.0402, 0.5967, 0.2362], ["O", 0.36, 0.7884, 0.3785], ["O", 0.1252, 0.0301, 0.63], ["O", 0.1825, 0.8805, 0.9138], ["O", 0.7757, 0.8822, 0.9633], ["Zr", 0.1594, 0.1907, 0.5834], ["O", 0.0395, 0.2664, 0.7398], ["Zr", 0.1542, 0.2492, 0.8852], ["Si", 0.2578, 0.7028, 0.6925], ["Zr", 0.9795, 0.5862, 0.9058], ["Si", 0.4922, 0.4704, 0.4639], ["Si", 0.2604, 0.8752, 0.3335], ["O", 0.7827, 0.2573, 0.7309], ["O", 0.2986, 0.2201, 0.2118], ["O", 0.0567, 0.6526, 0.4865], ["O", 0.5922, 0.751, 0.371], ["O", 0.7488, 0.9709, 0.2701], ["Si", 0.465, 0.7025, 0.3349], ["Zr", 0.3605, 0.3449, 0.0998], ["O", 0.7816, 0.4554, 0.6126], ["O", 0.1824, 0.8117, 0.2418], ["Zr", 0.5792, 0.2086, 0.4515], ["O", 0.883, 0.0743, 0.5972], ["O", 0.8925, 0.135, 0.1556], ["O", 0.7879, 0.2546, 0.5004], ["O", 0.632, 0.7647, 0.6954], ["O", 0.5707, 0.5489, 0.5457], ["Zr", 0.0247, 0.7671, 0.1929], ["O", 0.983, 0.2697, 0.9775], ["Si", 0.5724, 0.468, 0.8777], ["Zr", 0.4733, 0.6773, 0.0314], ["O", 0.0211, 0.2433, 0.5017], ["O", 0.2385, 0.5998, 0.6034], ["O", 0.7064, 0.196, 0.299], ["O", 0.5796, 0.3814, 0.3839], ["Zr", 0.8046, 0.2844, 0.8962], ["Si", 0.9028, 0.1699, 0.4924], ["O", 0.7869, 0.9324, 0.7552], ["O", 0.5265, 0.3261, 0.1374], ["O", 0.2939, 0.307, 0.954], ["O", 0.4667, 0.7026, 0.195], ["Si", 0.0211, 0.4035, 0.7521], ["O", 0.4851, 0.5105, 0.9895], ["O", 0.1716, 0.9062, 0.4437], ["O", 0.4565, 0.1283, 0.5765], ["O", 0.8971, 0.1026, 0.3734], ["O", 0.165, 0.4642, 0.43], ["Si", 0.1933, 0.744, 0.9388], ["O", 0.6527, 0.0597, 0.6264], ["Si", 0.7415, 0.3217, 0.62], ["Zr", 0.4307, 0.2938, 0.6985], ["O", 0.8021, 0.324, 0.0947], ["O", 0.3124, 0.7102, 0.9918], ["O", 0.0259, 0.9116, 0.088], ["Si", 0.8088, 0.0987, 0.2709], ["O", 0.1068, 0.4485, 0.8498], ["O", 0.0423, 0.4762, 0.6323], ["O", 0.4678, 0.1606, 0.3437], ["O", 0.0102, 0.3351, 0.1988], ["O", 0.602, 0.3028, 0.6053], ["O", 0.3181, 0.9991, 0.2847], ["O", 0.4825, 0.424, 0.7869], ["Si", 0.126, 0.902, 0.5783], ["Zr", 0.1172, 0.4568, 0.2653], ["Si", 0.8367, 0.9853, 0.8805], ["O", 0.5301, 0.7884, 0.8894], ["O", 0.8238, 0.6875, 0.5191], ["O", 0.4043, 0.3792, 0.5385], ["O", 0.1442, 0.0944, 0.9596], ["O", 0.4714, 0.9317, 0.717], ["O", 0.2646, 0.4686, 0.1667], ["O", 0.8791, 0.6855, 0.817], ["O", 0.8675, 0.5743, 0.0411], ["O", 0.6555, 0.3683, 0.9204], ["O", 0.1765, 0.6762, 0.8156], ["Si", 0.5167, 0.0634, 0.6841], ["Si", 0.7729, 0.9839, 0.6217], ["Si", 0.9552, 0.7468, 0.4919], ["Zr", 0.7246, 0.7568, 0.8644], ["O", 0.8965, 0.4375, 0.8237], ["O", 0.3952, 0.7147, 0.721], ["O", 0.0765, 0.6915, 0.0156], ["O", 0.2574, 0.2421, 0.7206], ["O", 0.6695, 0.6817, 0.03], ["O", 0.7594, 0.9029, 0.5128], ["Si", 0.0799, 0.9676, 0.965], ["Si", 0.3306, 0.1355, 0.3184], ["O", 0.7921, 0.1111, 0.9126], ["O", 0.2163, 0.8251, 0.6457], ["Si", 0.7615, 0.6319, 0.1226], ["O", 0.978, 0.975, 0.8728], ["Zr", 0.6991, 0.6018, 0.6286], ["Zr", 0.6627, 0.3611, 0.2104], ["O", 0.437, 0.5679, 0.3814], ["O", 0.4932, 0.1542, 0.7853], ["O", 0.2507, 0.1651, 0.4362], ["O", 0.9935, 0.8411, 0.5858]]}, "run_times": ["r²SCAN and HSE06 on the channel's crystal in our DFT code (8 atoms): 322 s on 16 vCPUs (Intel Xeon).", "melt, quench and vibrations of the glass with PET-MAD, 6 runs (105 atoms): 914 to 1,838 s each on 4 vCPUs (AMD EPYC, Intel Xeon).", "r²SCAN relaxation of the glass in our DFT code, 6 runs (105 atoms): 167 to 313 s each on 16 vCPUs (AMD EPYC).", "levels of the glass in our DFT code, once with HSE06 and twice with dielectric-dependent PBE0, 6 runs (105 atoms): 193 to 270 s each on 16 vCPUs (AMD EPYC).", "melt and quench of the insulator on the channel with PET-MAD, 10 runs (250 atoms): 1,016 to 1,370 s each on 16 vCPUs (AMD EPYC).", "r²SCAN relaxation of the stack in our DFT code, 10 runs (250 atoms): 243 to 719 s each on 16 vCPUs (AMD EPYC, Intel Xeon)."]}